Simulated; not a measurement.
{"material": "amorphous SiO₂/largely crystalline HfO₂ with an oxide layer of 50% Y and 50% Zr", "family": "dipole layers between amorphous silica and largely crystalline hafnia", "design": {"dopant": "Y", "codopant": "Zr", "share": 50}, "added_cations_1e14_per_cm2": {"Y": 3.63, "Zr": 3.63}, "method": "Learned potentials made this structure. NEP89 quenched the two films, and PET-MAD relaxed them, and then, with every mass set to 25 u, melted the middle of the stack at 5000 K, held it at 3200 K for 4.5 ps, cooled it to 1400 K in 9 ps and then to 100 K, and relaxed it. r²SCAN at 500 eV (PAW, Γ point, dipole correction) then relaxed it for up to 12 steps, towards 0.12 eV/Å. Atoms tagged 0 stayed where the potentials put them, and those tagged 2 moved as one body. The undoped stacks' and crystalline oxides' values were calculated beforehand in the DFT code, with the same PAW files. A threshold shift is the vacuum step of a blank, which is the same stack with a layer of HfO₂, less this stack's.", "check_against_measurements": "This method missed its check: for six elements, differences between mean shifts were 0.32 V off, where 0.25 was allowed and predicting no change gives 0.44. That supports a large change's direction, and not its size. The other quantities are unchecked. Measured with Y alone, in other stacks: −0.14 V for 0.1 nm of its oxide, and −0.22 V for 0.7 nm (Zheng et al., IEEE Transactions on Electron Devices, 2022). No measured shift was compared for Zr.", "limits": "There is no silicon channel, gate metal or fixed charge, and the layer was put at the interface by hand. The potentials have no explicit long-range electrostatics. PET-MAD's energies favour large dipoles more than r²SCAN's do, so it probably exaggerates differences between layers. The slab's free faces can set its gap. The melt's height is fixed by an assumed volume for each oxide, which the added thickness mostly repeats.", "note": "This is one small glass. Its step scatters from glass to glass by 0.6 to 1.2 V, depending on the layer, so only the mean of many is a prediction. A state's shares are as the DFT code divides it among the atoms, and another division would give other shares.", "zero_of_the_shifts": "The blank only adds HfO₂ to HfO₂, which should shift nothing, yet its vacuum step lies 0.26 ± 0.05 V from that of the stack with no layer, for an unknown cause. So the zero of these shifts is unsure by about that much, and those from the blank were mostly more negative than the measured ones.", "threshold_shift_of_all_cells_V": {"mean": -0.286, "standard_error": 0.068, "cells": 128, "mean_from_the_stack_with_no_layer": -0.021}, "r2SCAN": {"vacuum_step_hafnia_less_silica_eV": -1.861, "slab_gap_eV": 4.019, "highest_filled_state_shares": {"O": 0.95, "Si": 0.0, "Hf": 0.04, "Zr": 0.01, "Y": 0.01}, "lowest_empty_state_shares": {"O": 0.39, "Si": 0.0, "Hf": 0.6, "Zr": 0.0, "Y": 0.0}, "threshold_shift_V": -0.142, "largest_force_left_eV_per_angstrom": 0.119, "dopants": {"Y": {"effective_coordination_number": 6.17, "oxygen_bond_angstrom": 2.319, "share_of_its_oxygens_on_Si": 0.24, "share_of_its_oxygens_on_Hf": 0.71}, "Zr": {"effective_coordination_number": 5.2, "oxygen_bond_angstrom": 2.077, "share_of_its_oxygens_on_Si": 0.39, "share_of_its_oxygens_on_Hf": 0.44}}, "Si_O_Si_bridges": 41, "oxygens_on_one_Si": 15, "O_O_bonds": 0}, "structure_from_the_learned_potentials": {"cell_angstrom": [10.5, 10.5, 30.0], "elements": "O O Si O Si Si Si O O O O Si O O O O O O O Si O Si O Si O Si Si O O Si O Si O O O O O Si O O Si O Si Si O O Si O O O O Si Si O O O Si O Si O O O O O O O O Si O Si Si O Hf O O Hf O Hf O O Hf O Hf O O O O O Hf Hf O O Hf O O O O Hf O O Hf O O O O O O O Hf Hf O O O O Hf O Hf O Hf Hf O O Hf Hf Hf O O Hf O O Hf O Hf O O O O Hf O Hf O O O O O O O O Zr O O O O Zr Zr Y Y Zr O O O Y O O Y O", "tags": "0111000110110110100101010110110110111100010001011111101100011000100111012211111112222121122112112121121111221221212222211222112122222111221121211111111111111111111111", "positions_angstrom": [[1.367, 3.552, 9.381], [10.308, 1.427, 13.551], [6.736, 5.029, 9.955], [8.484, 9.228, 16.971], [2.68, 0.043, 7.586], [1.785, 3.06, 7.885], [7.221, 2.867, 6.27], [6.888, 9.379, 12.027], [9.001, 8.441, 10.984], [1.906, 1.447, 7.818], [5.46, 6.88, 13.039], [4.063, 5.747, 19.778], [5.672, 4.278, 8.973], [8.249, 10.4, 14.234], [3.293, 1.046, 15.54], [3.459, 10.0, 8.932], [7.182, 2.48, 13.521], [0.466, 3.497, 6.96], [2.461, 7.602, 8.912], [10.193, 0.854, 12.05], [6.526, 1.433, 5.868], [1.08, 4.378, 13.633], [8.234, 2.994, 7.622], [7.959, 9.716, 10.833], [9.153, 5.465, 6.892], [4.704, 6.829, 11.611], [4.182, 1.932, 11.985], [6.089, 9.77, 7.102], [8.757, 0.563, 11.291], [7.005, 9.614, 13.616], [8.081, 5.749, 9.21], [0.102, 8.695, 11.158], [0.517, 1.762, 11.028], [5.876, 3.805, 6.483], [5.726, 6.35, 15.598], [0.948, 7.426, 11.707], [5.79, 6.178, 10.635], [1.532, 3.004, 10.891], [10.291, 7.312, 8.205], [7.688, 7.738, 7.68], [4.943, 3.433, 7.793], [3.566, 0.668, 12.75], [8.811, 6.591, 8.013], [9.366, 3.856, 6.74], [3.839, 0.305, 6.438], [7.045, 8.213, 14.48], [5.399, 0.698, 6.835], [3.273, 6.132, 11.932], [5.695, 1.656, 11.325], [8.539, 4.468, 16.355], [1.108, 4.092, 12.034], [9.013, 5.389, 15.088], [6.354, 2.916, 12.212], [5.242, 8.067, 8.892], [7.091, 4.002, 11.196], [9.6, 6.773, 15.666], [3.756, 8.474, 9.464], [8.5, 3.417, 5.35], [6.584, 8.789, 8.27], [3.066, 2.52, 10.971], [10.082, 4.463, 14.277], [1.533, 9.385, 7.289], [3.312, 3.668, 7.583], [7.314, 9.8, 9.319], [5.732, 10.457, 14.16], [0.505, 9.265, 9.682], [5.182, 1.82, 8.025], [6.509, 6.689, 14.224], [4.812, 3.273, 12.787], [2.144, 7.017, 12.738], [1.046, 8.33, 8.468], [0.365, 9.866, 12.237], [8.288, 9.803, 23.115], [4.79, 0.739, 24.643], [5.836, 0.294, 16.785], [9.924, 8.335, 20.508], [1.276, 9.178, 20.99], [4.868, 0.64, 18.555], [8.321, 9.554, 20.862], [4.839, 9.601, 21.066], [10.074, 2.883, 20.514], [10.035, 5.671, 22.834], [1.283, 4.552, 23.119], [3.038, 0.415, 22.831], [3.036, 5.663, 22.825], [2.583, 6.668, 19.895], [10.038, 0.42, 22.823], [9.925, 1.765, 18.658], [3.008, 2.957, 20.465], [6.537, 7.139, 24.216], [1.285, 0.737, 24.644], [3.038, 4.45, 19.105], [2.761, 2.907, 16.221], [1.283, 3.18, 24.594], [10.128, 6.838, 19.045], [9.904, 4.293, 18.897], [4.782, 3.181, 24.598], [5.857, 4.914, 17.111], [3.035, 3.137, 22.637], [7.297, 6.559, 17.806], [6.658, 2.863, 20.441], [8.284, 5.991, 24.65], [2.007, 3.384, 14.443], [1.178, 4.304, 20.94], [10.28, 9.44, 18.848], [1.381, 1.757, 20.316], [10.036, 8.394, 22.637], [6.536, 8.392, 22.633], [8.284, 5.594, 19.258], [10.037, 7.141, 24.222], [4.786, 5.99, 24.639], [6.618, 1.602, 18.864], [10.038, 3.144, 22.636], [8.308, 4.336, 20.981], [3.037, 7.136, 24.212], [3.036, 8.389, 22.629], [10.038, 1.888, 24.217], [6.538, 0.42, 22.826], [6.537, 1.886, 24.221], [3.165, 8.548, 20.501], [8.356, 1.802, 20.706], [8.288, 0.738, 24.643], [1.286, 9.803, 23.115], [3.037, 1.886, 24.222], [10.15, 8.066, 17.085], [4.632, 4.572, 20.904], [8.286, 8.433, 24.589], [1.268, 5.452, 18.697], [4.786, 8.431, 24.587], [8.288, 3.179, 24.591], [4.786, 4.548, 23.119], [6.537, 5.667, 22.827], [8.287, 4.555, 23.121], [4.723, 1.908, 20.408], [3.863, 4.596, 16.294], [1.531, 6.854, 17.251], [1.289, 8.431, 24.588], [4.788, 9.802, 23.115], [3.248, 1.888, 18.132], [6.446, 8.301, 20.576], [1.289, 5.99, 24.645], [0.758, 1.667, 16.395], [6.532, 3.141, 22.64], [5.983, 3.09, 16.277], [4.844, 7.087, 20.549], [4.242, 8.599, 15.894], [1.223, 4.063, 17.156], [6.757, 4.239, 18.901], [9.978, 0.414, 15.237], [1.653, 5.927, 13.881], [0.636, 9.46, 16.072], [7.756, 5.693, 14.066], [8.096, 7.07, 20.586], [9.909, 3.083, 17.107], [6.74, 1.594, 15.359], [1.404, 0.514, 18.397], [8.27, 0.232, 18.802], [3.706, 10.026, 14.452], [4.701, 6.084, 18.295], [8.62, 1.595, 16.257], [4.097, 8.263, 11.043], [6.344, 8.456, 16.821], [2.725, 8.168, 13.722], [3.24, 9.776, 18.909], [3.161, 6.714, 15.765], [6.283, 9.339, 18.886]]}, "structure_after_r2SCAN": {"cell_angstrom": [10.5, 10.5, 30.0], "elements": "O O Si O Si Si Si O O O O Si O O O O O O O Si O Si O Si O Si Si O O Si O Si O O O O O Si O O Si O Si Si O O Si O O O O Si Si O O O Si O Si O O O O O O O O Si O Si Si O Hf O O Hf O Hf O O Hf O Hf O O O O O Hf Hf O O Hf O O O O Hf O O Hf O O O O O O O Hf Hf O O O O Hf O Hf O Hf Hf O O Hf Hf Hf O O Hf O O Hf O Hf O O O O Hf O Hf O O O O O O O O Zr O O O O Zr Zr Y Y Zr O O O Y O O Y O", "tags": "0111000110110110100101010110110110111100010001011111101100011000100111012211111112222121122112112121121111221221212222211222112122222111221121211111111111111111111111", "positions_angstrom": [[1.367, 3.552, 9.381], [10.257, 1.51, 13.493], [6.723, 5.062, 9.93], [8.602, 9.532, 16.553], [2.68, 0.043, 7.586], [1.785, 3.06, 7.885], [7.221, 2.867, 6.27], [6.814, 9.515, 11.936], [8.973, 8.476, 11.004], [1.906, 1.447, 7.818], [5.447, 6.967, 12.946], [4.081, 6.128, 19.448], [5.672, 4.278, 8.973], [8.124, 10.644, 14.1], [3.306, 1.16, 15.598], [3.459, 10.0, 8.932], [7.196, 2.643, 13.477], [0.466, 3.497, 6.96], [2.461, 7.602, 8.912], [10.192, 0.885, 12.017], [6.526, 1.433, 5.868], [1.029, 4.399, 13.609], [8.234, 2.994, 7.622], [7.958, 9.765, 10.808], [9.153, 5.465, 6.892], [4.658, 6.837, 11.559], [4.152, 2.069, 12.018], [6.089, 9.77, 7.102], [8.775, 0.609, 11.22], [6.922, 9.786, 13.514], [8.081, 5.749, 9.21], [0.078, 8.719, 11.158], [0.586, 1.727, 10.997], [5.876, 3.805, 6.483], [5.833, 6.484, 15.425], [0.915, 7.439, 11.685], [5.737, 6.191, 10.578], [1.502, 3.04, 10.894], [10.291, 7.312, 8.205], [7.688, 7.738, 7.68], [4.943, 3.433, 7.793], [3.488, 0.828, 12.782], [8.811, 6.591, 8.013], [9.366, 3.856, 6.74], [3.839, 0.305, 6.438], [7.087, 8.354, 14.307], [5.399, 0.698, 6.835], [3.238, 6.131, 11.904], [5.646, 1.759, 11.342], [8.305, 4.652, 16.21], [0.964, 4.11, 12.013], [8.949, 5.505, 14.969], [6.33, 3.023, 12.192], [5.242, 8.067, 8.892], [7.086, 4.073, 11.179], [9.571, 6.869, 15.534], [3.756, 8.474, 9.464], [8.5, 3.417, 5.35], [6.584, 8.789, 8.27], [3.064, 2.684, 11.002], [10.073, 4.442, 14.399], [1.533, 9.385, 7.289], [3.312, 3.668, 7.583], [7.314, 9.8, 9.319], [5.626, 10.542, 14.114], [0.505, 9.265, 9.682], [5.182, 1.82, 8.025], [6.577, 6.831, 14.044], [4.811, 3.394, 12.816], [2.11, 7.024, 12.709], [1.046, 8.33, 8.468], [0.331, 9.888, 12.239], [8.284, 10.292, 22.827], [4.786, 1.228, 24.354], [5.853, 0.5, 16.724], [9.908, 8.727, 20.236], [1.28, 9.648, 20.649], [4.89, 0.869, 18.528], [8.332, 9.956, 20.564], [4.847, 10.041, 20.708], [10.03, 3.26, 20.28], [10.031, 6.16, 22.545], [1.279, 5.041, 22.831], [3.034, 0.904, 22.542], [3.032, 6.151, 22.536], [2.602, 7.019, 19.611], [10.034, 0.909, 22.534], [9.89, 2.081, 18.515], [3.051, 3.33, 20.18], [6.533, 7.627, 23.927], [1.281, 1.226, 24.355], [3.088, 4.808, 18.807], [2.797, 3.063, 16.144], [1.279, 3.668, 24.305], [10.158, 7.144, 18.865], [9.838, 4.603, 18.6], [4.778, 3.67, 24.309], [5.892, 5.062, 16.889], [3.031, 3.626, 22.349], [7.349, 6.946, 17.637], [6.672, 3.218, 20.241], [8.28, 6.48, 24.361], [2.002, 3.404, 14.358], [1.147, 4.78, 20.596], [10.249, 9.724, 18.512], [1.362, 2.18, 20.2], [10.032, 8.883, 22.348], [6.532, 8.881, 22.344], [8.304, 5.956, 19.032], [10.033, 7.63, 23.933], [4.782, 6.478, 24.35], [6.624, 1.879, 18.748], [10.034, 3.633, 22.347], [8.313, 4.753, 20.738], [3.033, 7.625, 23.924], [3.032, 8.877, 22.34], [10.034, 2.376, 23.929], [6.534, 0.908, 22.537], [6.533, 2.374, 23.932], [3.168, 8.882, 20.23], [8.36, 2.217, 20.602], [8.284, 1.226, 24.355], [1.282, 10.291, 22.826], [3.033, 2.374, 23.933], [10.221, 8.246, 16.825], [4.614, 4.997, 20.628], [8.282, 8.922, 24.3], [1.236, 5.685, 18.538], [4.782, 8.919, 24.298], [8.284, 3.668, 24.303], [4.782, 5.036, 22.83], [6.533, 6.156, 22.539], [8.283, 5.043, 22.832], [4.748, 2.294, 20.292], [3.889, 4.742, 16.106], [1.507, 7.042, 17.031], [1.285, 8.92, 24.299], [4.784, 10.29, 22.826], [3.246, 2.192, 18.144], [6.496, 8.646, 20.325], [1.285, 6.479, 24.356], [0.681, 1.753, 16.316], [6.528, 3.629, 22.352], [5.881, 3.204, 16.179], [4.87, 7.476, 20.213], [4.26, 8.745, 15.785], [1.238, 4.192, 17.04], [6.752, 4.574, 18.702], [9.89, 0.481, 15.176], [1.575, 5.947, 13.834], [0.688, 9.517, 15.672], [7.829, 5.844, 13.814], [8.131, 7.447, 20.375], [9.882, 3.3, 16.884], [6.68, 1.723, 15.251], [1.376, 0.825, 18.402], [8.241, 0.527, 18.348], [3.561, 10.144, 14.438], [4.712, 6.423, 17.942], [8.536, 1.774, 16.214], [4.06, 8.282, 11.037], [6.34, 8.67, 16.608], [2.727, 8.172, 13.67], [3.22, 10.031, 18.621], [3.227, 6.845, 15.686], [6.373, 9.616, 18.636]]}, "run_times": ["melt and quench of 2 cells with the learned potential PET-MAD, 64 runs (166 atoms): 2,063 to 6,118 s each on 4 vCPUs (AMD EPYC, Intel Xeon).", "r²SCAN relaxation, 128 runs (166 atoms): 125 to 1,102 s each on 16 vCPUs (AMD EPYC, Intel Xeon).", "HSE06 single point, 4 runs (166 atoms): 423 to 1,475 s each on 16 vCPUs (AMD EPYC, Intel Xeon)."]}